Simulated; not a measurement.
{"formula": "Li8OsO6", "space_group": "P-1", "property": "refractive index and optical absorption", "method": {"name": "r²SCAN by independent particles, moved to HSE06's gap, without excitons, local fields, phonons or spin–orbit coupling", "program": "dft", "known_error": "We have no test on magnets, and in our tests on 54 other crystals with direct gaps over 1.2 eV, it missed the refractive index measured below the gap by 3% on average."}, "notes": ["Spin–orbit coupling, which is left out, may change the gap and this spectrum.", "The onsets share the error of HSE06's gap. In our one test on a magnet of a 4d or 5d metal HSE06's gap was about 2 eV wider than the measured one, and in 44 magnetic insulators of 3d metals it missed by 0.7 eV on average.", "The remaining notes are on the crystal's structure and ground state.", "With spin–orbit coupling a gap in r²SCAN is usually too narrow, so it needn't be nearer the real one than the gap without.", "The magnetic orders were compared without spin–orbit coupling, which is strong on Os, and can change which is lowest.", "r²SCAN can choose the wrong magnetic order, or give one to a crystal that really has none."], "caution": "Some of these results are doubtful; see the notes after them.", "values": {"refractive_index_at_long_wavelengths": 1.9, "electronic_permittivity": 3.61, "refractive_index_at_589_nm": 2.18, "refractive_index_at_589_nm_by_polarisation": {"at 36° from a": 1.97, "at 12° from c": 2.02, "at 4° from b": 2.56}, "birefringence_at_long_wavelengths": 0.042, "birefringence_at_589_nm": 0.584, "abbe_number": null, "onset_of_direct_absorption_at_1_per_μm_eV": 2.07, "onset_above_band_gap_eV": 0.08, "onset_of_direct_absorption_at_10_per_μm_eV": 3.22, "direct_absorption_at_589_nm_per_μm": 4.1, "efficiency_of_an_ideal_solar_cell_0.5_μm_thick_by_direct_absorption_percent": 14.6}, "structure": {"cell": {"a": 5.312, "b": 5.409, "c": 5.852, "alpha": 90.88, "beta": 116.39, "gamma": 119.15}, "sites": [["Li", "2i", 0.1315, 0.2351, 0.6442], ["Li", "2i", 0.2568, 0.4912, 0.3605], ["Li", "2i", 0.304, 0.6375, 0.9772], ["Li", "2i", 0.4191, 0.8994, 0.6531], ["Os", "1a", 0, 0, 0], ["O", "2i", 0.134, 0.9062, 0.7578], ["O", "2i", 0.1524, 0.7623, 0.2411], ["O", "2i", 0.477, 0.3891, 0.2376]], "relaxed_in": "r²SCAN", "starting_structure": "a calculated one from the Open Quantum Materials Database"}, "ground_state": {"method": "r²SCAN", "program": "dft", "energy_above_hull_meV_per_atom": 46, "magnetic_order": "antiferromagnetic"}, "notes_on_the_results": {"notes": ["Every transition is moved up by 1.34 eV, which makes the least direct gap 2.07 eV, as in HSE06. The band gap in HSE06 is 1.99 eV, and without phonons nothing is absorbed between the two.", "The transition across r²SCAN's least direct gap is forbidden or nearly so: its Kane energy 2|p|²/m is under 0.01 eV. No transition at that point up to 3.0 eV higher has a mean Kane energy of 1 eV.", "Some polarisation reaches 1 per μm at 2.07 eV, and each has done so by 2.62 eV. But they don't all reach it at once until 4.85 eV.", "Up to 9 eV, the mean ε₂, smoothed by 0.1 eV, has 6 peaks, of which the lowest in energy and the most prominent are 0.61 at 2.2 eV, 0.65 at 3.2 eV, 2.9 at 5.4 eV and 5.1 at 8.4 eV.", "Light of 589 nm lies above the direct gap, so the index there is the real part of a complex one, which we haven't tested and which can change fast with the wavelength. The mean index doesn't rise from 656 nm to 486, where it is 1.99 and 1.98, so it has no Abbe number.", "The mean indices, the absorption, its onsets and the efficiency are from n and k averaged over the three principal polarisations, whose permittivities are the eigenvalues of the complex tensor. The electronic permittivity is the mean of those eigenvalues in the static limit, and so needn't be the mean index squared. At 589 nm the three polarisations have indices of 1.97, 2.02 and 2.56, and coefficients 4πk/λ of 0.66, 0.58 and 11 per μm. The onsets that are given for single polarisations are for linear ones, which needn't be these. Where the polarisations differ much, a real film or powder can be far from their mean, depending on its grains' size and orientation.", "Sunlight (AM1.5G) offers 14.8 mA/cm² above the band gap of 1.99 eV, of which a film 500 nm thick on a mirror, with no reflection at its front, absorbs 9.5 by direct transitions. With only the radiative loss of a perfect absorber with that gap, a film's efficiency would be 14.6%. That is as uncertain as the absorption near the edge.", "The shift exceeds the gap that it corrects, so the strength of the absorption near the edge is uncertain. Where that absorption is strong, the index is uncertain too, even at long wavelengths. In a magnet one shift for all transitions is crude, and those within an ion's own shell, which colour many such crystals, are missing. If p, d or f levels of Os form a band edge, spin–orbit coupling mixes them, which can brighten a weak or forbidden transition, though not one that parity forbids, and can shrink the spread between polarisations.", "The remaining notes are on the crystal's structure and ground state.", "The crystal's relaxation began in space group R-3 with 15 atoms in the primitive cell, and didn't keep that symmetry.", "Without a U, the gap in r²SCAN of a compound with moments on an open d shell can be several times too narrow.", "By the formula's charges, its Os has four 5d electrons, and in an octahedron spin–orbit coupling usually leaves such an ion with no moment (J = 0). So the real crystal may well have no moments on Os, and no order of them. In our tests K₂OsBr₆ and Ba₂YIrO₆ kept their moments even with the coupling, though both are really non-magnetic (Warzanowski et al., doi:10.1103/PhysRevB.108.125120, 2023; and Hammerath et al., arXiv:1707.06027, 2017)."]}, "run_times": {"this_property": ["HSE06 single point with band energies (30 atoms, 36 k-points, bands at 7 k-points, spin-polarised): 79 s on 16 vCPUs (Intel Xeon).", "r²SCAN single point with independent-particle optics (30 atoms, 160 k-points, 80-point k-mesh for the optics, 153 bands, k·p interpolation between the k-points, spin-polarised): 75 s on 16 vCPUs (Intel Xeon).", "r²SCAN single point with independent-particle optics (30 atoms, 160 k-points, 1 k-point for the optics, 46 empty bands, spin-polarised): 90 s on 16 vCPUs (Intel Xeon).", "Together these used 65 vCPU-minutes."]}}